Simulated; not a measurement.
{"material": "amorphous Ge₄₀As₁₇Se₄₃", "nominal_atomic_percent": {"As": 17.0, "Ge": 40.0, "Se": 43.0}, "how_its_cells_were_made": "A learned potential (a NEP) cooled 6 melts of about 100 atoms (starting temperature 1200 K) at 0.7 K/ps, under 0.3 GPa, and another, PET-MAD, annealed them. VASP, in r²SCAN+rVV10 without spin, then relaxed each glass's atoms and volume at 0 K. The melts were cooled under a load, which was chosen to bring six trial glasses near their measured densities. So fast a quench leaves more disorder than a real glass has, and the composition may really crystallise or unmix.", "cell": "Number 1 of 6. One cell's values scatter about the glass's.", "atoms_in_the_cell": {"As": 16, "Ge": 39, "Se": 42}, "structure": {"method": "A learned potential's quench, last relaxed in r²SCAN+rVV10 by our DFT code.", "cubic_cell_side_angstrom": 13.666, "positions_angstrom": {"As": [[4.35, 1.18, 5.74], [1.42, 10.4, 2.82], [1.39, 0.23, 11.79], [10.54, 0.75, 3.63], [4.79, 8.47, 2.04], [7.32, 7.8, 9.25], [3.0, 3.68, 12.47], [12.65, 1.75, 4.51], [5.25, 12.36, 9.38], [3.59, 9.46, 8.43], [2.07, 12.39, 4.21], [3.02, 9.2, 13.13], [5.01, 10.17, 12.01], [2.99, 11.38, 9.89], [5.34, 10.88, 7.4], [3.56, 10.59, 1.53]], "Ge": [[0.19, 5.2, 1.24], [4.62, 2.02, 13.3], [3.32, 5.13, 0.78], [6.08, 5.42, 12.03], [7.53, 9.96, 8.11], [13.23, 2.96, 8.0], [0.5, 12.14, 6.12], [4.07, 0.35, 8.02], [1.83, 8.92, 4.76], [11.7, 5.6, 2.53], [9.23, 5.72, 4.77], [7.11, 1.99, 12.8], [5.7, 3.32, 6.18], [0.86, 9.08, 11.84], [10.55, 5.37, 8.53], [0.53, 0.4, 3.23], [6.19, 4.71, 8.45], [9.71, 1.64, 5.95], [9.69, 2.5, 10.55], [9.06, 11.53, 9.47], [13.49, 6.25, 9.94], [12.02, 0.06, 6.43], [6.5, 0.27, 5.0], [11.67, 8.18, 10.09], [6.29, 8.99, 0.12], [1.13, 12.32, 0.14], [9.92, 8.58, 2.75], [1.31, 2.13, 13.3], [6.18, 12.4, 1.18], [8.63, 12.79, 12.08], [2.59, 7.5, 1.26], [2.08, 1.77, 1.93], [11.08, 1.33, 0.73], [9.56, 11.49, 5.94], [8.47, 5.83, 1.17], [3.41, 6.23, 5.56], [5.07, 8.47, 10.18], [2.58, 3.64, 8.36], [12.21, 11.58, 11.01]], "Se": [[8.02, 0.5, 0.78], [7.9, 10.5, 0.96], [4.43, 1.41, 1.99], [3.37, 5.84, 7.94], [11.39, 5.0, 10.7], [5.71, 4.85, 0.88], [1.86, 12.92, 8.24], [8.69, 3.85, 8.48], [8.77, 3.66, 12.65], [1.46, 2.61, 6.54], [3.8, 13.63, 12.24], [8.29, 9.53, 5.83], [9.97, 4.01, 2.99], [4.93, 4.84, 4.43], [3.97, 6.65, 11.23], [1.21, 6.6, 4.69], [0.4, 6.8, 12.29], [12.12, 4.68, 6.84], [1.97, 4.04, 2.68], [0.79, 3.75, 9.95], [10.95, 0.04, 12.15], [12.83, 13.17, 1.46], [6.7, 6.77, 7.18], [0.22, 9.77, 6.31], [10.75, 7.08, 0.8], [7.83, 7.24, 3.23], [10.47, 7.68, 8.0], [4.14, 2.26, 9.46], [12.89, 3.26, 13.53], [8.16, 13.39, 6.75], [13.08, 10.51, 13.18], [4.13, 8.49, 5.38], [10.19, 9.97, 11.1], [7.44, 2.48, 4.59], [11.42, 7.1, 4.41], [10.81, 12.01, 3.99], [7.63, 7.34, 12.73], [10.94, 11.33, 7.88], [7.51, 1.0, 10.64], [6.79, 12.12, 3.59], [12.26, 1.0, 8.73], [0.24, 9.63, 9.62]]}}, "density": {"method": "The volume that VASP's r²SCAN+rVV10 gave after the learned potential's quench.", "known_error": "It was about 4% under the measured density in 32 chalcogenide glasses and films.", "g_per_cm3": 4.78}, "thermal_conductivity": {"method": "Calculated by the harmonic theory of Allen and Feldman, in r²SCAN+rVV10 without spin, by our plane-wave PAW DFT code. That relaxed the cell's atoms again at its volume, to 0.003 eV/Å, and found its force constants by perturbation theory, at 300 eV and Γ. They were interpolated to 4×4×4 wavevectors, with the long-ranged forces of the Born charges. A mode's diffusivity sums its couplings to the others by the heat flux, and we gave that sum's delta function a Gaussian's standard deviation of 0.44 meV, which is four spacings of the lower half of the modes. The modes have Bose–Einstein statistics, and the structure is frozen at every temperature. Anharmonicity, the long free paths of sound waves, any electrons' heat and a film's interfaces are left out.", "known_error": "It usually reads low, and it failed its check on changes. For about 35 chalcogenide glasses and films at room temperature, it gave a median of about 0.75 of the measured value, and 0.6 to 1.15 for eight in ten. Most bulk selenides read about 0.7, as did Ge₂Sb₂Te₅, the best-measured film, while one laboratory's films and two Te-rich glasses mostly read high. It followed the changes among bulk Ge–Ga–Se glasses, but among like tellurides it did worse than assuming none. Other temperatures are unchecked, and many such glasses soften or crystallise below 600 K.", "at_300_k_w_per_m_k": 0.199, "along_x_y_and_z_at_300_k_w_per_m_k": [0.202, 0.231, 0.163], "by_temperature_w_per_m_k": {"100 K": 0.176, "150 K": 0.189, "200 K": 0.194, "250 K": 0.197, "300 K": 0.199, "400 K": 0.2, "500 K": 0.201, "600 K": 0.201}}, "dielectric_response": {"method": "Perturbation theory in r²SCAN+rVV10 by our DFT code, on one shifted k-point, with the ions' part from the harmonic modes at Γ. One soft mode can dominate that part in a cell.", "known_error": "These weren't checked against measurements, and defect levels in a quenched cell's gap can inflate them. In 99 chalcogenide cells the electronic constant was a median 6% above that of a method in VASP, and the static one 9%. In this cell, the program warned that the k-points may be too few for this response.", "electronic_dielectric_constant": 11.3, "static_dielectric_constant": 20.8, "mean_born_charges_e": {"As": -0.28, "Ge": 2.22, "Se": -1.95}}, "run_times": ["r²SCAN+rVV10 relaxation, perturbation theory with a field and Allen–Feldman sums in our DFT code (97 atoms): 887 s on 16 vCPUs (AMD EPYC)."]}